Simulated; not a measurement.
{"formula": "SnRuSbO6", "space_group": "P4_2nm", "property": "Mössbauer parameters", "of": {"nucleus": "99Ru"}, "method": {"name": "r²SCAN", "program": "dft", "known_error": "In our tests its isomer shifts missed 11 measured ones by 0.06 mm/s on average, of a range of 1.9."}, "notes": ["The parameters are for atoms at rest. Velocities are for the γ ray of 89.4 keV. The coupling is eQVzz, for the excited level's tabulated quadrupole moment Q of +231 mb (Stone, IAEA, INDC(NDS)-0833, 2021).", "The hyperfine field rests on the calculated magnetic order, leaves out its orbital and dipolar parts, which can be as large, and isn't given as a value. In our tests on two oxides, with parallel spins, it was 0.9 and 2.9 times the measured one.", "The isomer shift is against Ru metal, from the density at the nucleus by a straight line that is fitted to the measured shifts of 11 sites. Four of those are complex ions, which we calculated in salts of our own choice. We haven't compared this nucleus's calculated couplings with measured ones.", "Spin–orbit coupling is left out, which can move the gradients at and beside Sn and Sb. In our tests it moved some heavy elements' by next to nothing, and Bi's in Bi₂Se₃ by over half.", "The gradients are those of the magnetic state, whose order, uneven filling of the orbitals or slight distortion can give a site a gradient or an asymmetry that the structure's symmetry forbids.", "The gradient at Ru depends on how its open d shell is filled, which spin–orbit coupling, left out here, can change. In our tests on four salts of Fe with nearly degenerate d orbitals, the splittings were mostly 1.6 to 3 times too large.", "The remaining notes are on the crystal's structure and ground state.", "The magnetic orders were compared without spin–orbit coupling, which is strong on Ru, and can change which is lowest.", "r²SCAN can choose the wrong magnetic order, or give one to a crystal that really has none."], "caution": "The crystal's structure or ground state is in some doubt; see the notes after the results.", "values": {"sites": {"Ru": {"isomer_shift_mm_per_s": -0.58, "quadrupole_coupling_mm_per_s": -1.27, "Vzz_1e21_V_per_m2": -16.5, "asymmetry": 0.41, "Vzz_axis": "along c", "contact_hyperfine_field_T": null}}}, "structure": {"cell": {"a": 4.674, "c": 9.517}, "sites": [["Sn", "2a", 0, 0, 0], ["Ru", "2a", 0, 0, 0.3327], ["Sb", "2a", 0, 0, 0.6664], ["O", "4c", 0.1898, 0.1898, 0.5029], ["O", "4c", 0.1976, 0.1976, 0.1663], ["O", "4c", 0.1947, 0.1947, 0.8294]], "relaxed_in": "r²SCAN", "starting_structure": "a calculated one from the Alexandria database"}, "ground_state": {"method": "r²SCAN", "program": "dft", "energy_above_hull_meV_per_atom": 19, "magnetic_order": "antiferromagnetic", "kind_of_order_is_decided_in_this_method": false}, "notes_on_the_results": {"notes": ["At Ru the calculation gives a contact hyperfine field of size 20.5 T.", "By Löwdin's projections, Ru's d orbitals hold 6.42 electrons, and dxy + dx²−y² − (dxz + dyz)/2 − dz² is −0.40, with z along the axis of Vzz. These counts move charge from anions to cations, so they compare only between sites with like neighbours, and to about 0.03 electron. A positive imbalance makes Vzz more positive, but uneven p orbitals, which aren't counted, often outweigh it.", "The remaining notes are on the crystal's structure and ground state.", "The magnetic order is undecided, since the lowest states are too close to rank with confidence.", "The gap depends on the order: in r²SCAN and on the same k-points, another state, with a net moment of 1.0 μB per formula unit, has a gap that is 0.15 eV narrower.", "The ground state's band edges weren't searched for again with spin–orbit coupling, so its gap with that may be too wide.", "Without a U, the gap in r²SCAN of a compound with moments on an open d shell can be several times too narrow."]}, "run_times": {"this_property": ["r²SCAN single point with electric field gradients (36 atoms, 96 k-points, spin-polarised): 68 s on 16 vCPUs (AMD EPYC).", "r²SCAN single point (36 atoms, 96 k-points, spin-polarised): 1.7 min on 16 vCPUs (AMD EPYC).", "Together these used 45 vCPU-minutes."]}}